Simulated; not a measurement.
{"formula": "TeO2", "space_group": "Fdd2", "property": "point defect", "of": {"defect": "S on O's site"}, "method": {"name": "r²SCAN supercell at one k-point, searched from several starting structures in PBEsol, corrected for its size, and set against HSE06's band edges", "program": "VASP 6.6.1, with our DFT code for the band edges and the permittivity, and pydefect 0.10.1 for the correction"}, "notes": ["Charges from +4 to −2 were calculated, in a supercell of 54 atoms whose images lie 10.0 Å apart. There, at one mean-value k-point, away from Γ, VASP relaxed 25 defect structures with PBEsol, and then, with r²SCAN, the best at each charge that the defect held. A relaxation stops, often at its first step in the second functional, once it is predicted to gain under 4 meV more in the first or 8 meV in the second, and that gain is counted. One that runs out of steps may have up to 50 meV left. The size correction (after Kumagai and Oba) uses a static permittivity of 5 to 28 by axis.", "The remaining notes are on the crystal's structure and ground state.", "The gap in r²SCAN is typically 20 to 30% too narrow, by our tests."], "caution": "Some of these results are doubtful; see the notes after them.", "structure": {"cell": {"a": 8.207, "b": 10.389, "c": 4.496}, "sites": [["Te", "8a", 0, 0, 0], ["O", "16b", 0.1015, 0.1879, 0.9641]], "relaxed_in": "r²SCAN", "starting_structure": "a calculated one from the Alexandria database"}, "values": {"host_band_gap_eV": 4.4, "stable_charges": [4, 0], "further_charges_may_be_stable": true, "transition_levels": [{"charges": "+4/0", "above_valence_band_eV": 1.52, "below_conduction_band_eV": 2.88}], "formation_energy_with_fermi_level_at_valence_band_top_eV": {"+4": -3.92, "+2": -0.29, "+1": 1.32, "0": 2.15}, "formation_energy_with_fermi_level_in_mid_gap_eV": 2.15, "growth_for_these_energies": {"favours_the_defect": "most", "chemical_potentials_from_elements_at_0_K_eV": {"S": -1.19, "O": -1.56}, "in_equilibrium_with": ["elemental Te", "solid Te₂SO₇ from the Materials Project"]}}, "ground_state": {"method": "r²SCAN", "program": "our DFT code", "energy_above_hull_meV_per_atom": 15, "magnetic_order": "none"}, "notes_on_the_results": {"notes": ["Aligned by the mean electrostatic potential, HSE06's valence-band top lies 0.55 eV below r²SCAN's, and its conduction-band bottom 0.31 eV above r²SCAN's, whose gap is 3.54 eV with the supercell's settings. These values leave out spin–orbit coupling, which narrows the ground state's gap by 0.04 eV. Unless it is said below, a deep level stays put while those edges move, so its depth changes by that edge's shift.", "The level (+4/0) takes more than one electron at once (negative U), and there the charge +3 lies 1.15 eV higher, +2 lies 0.59 eV higher and +1 lies 0.69 eV higher.", "At a charge of 0, it has 2 Te at 2.33 to 2.60 Å, where O had 2 Te at 1.89 to 2.13 Å, and lies 0.4 Å off the site. At a charge of −2, it has 1 Te at 2.30 Å, where O had 2 Te at 1.89 to 2.13 Å (of which 1 Te is now 2.81 Å away), and lies 0.4 Å off the site, and one O atom has moved 1.6 Å off its site. At a charge of +4, it has 2 O at 1.58 to 1.63 Å, where O had 2 Te at 1.89 to 2.13 Å (of which 2 Te are now 2.73 to 3.77 Å away), and lies 1.5 Å off the site, and one Te atom has moved 1.6 Å away from the defect's site.", "At a charge of +2 it or the atoms near it can rearrange, but the best such structure that was found misses being stable by 0.59 eV where it comes nearest: it has 1 O at 1.65 Å, where O had 2 Te at 1.89 to 2.13 Å (of which 2 Te are now 2.39 to 3.04 Å away), and lies 1.9 Å off the site, and one Te atom has moved 1.4 Å away from the defect's site.", "The following capture's numbers are only for information, and aren't settled, since the energy of one of its two charges isn't. At a charge of −2 the defect can capture a hole from the valence-band top, which frees 2.95 eV. The atoms then rearrange, by 13.0 amu^½ Å in mass-weighted distance, and give 1.29 eV to phonons, so the emission peaks at 1.66 eV. Of that relaxation, 0.10 eV is the correction for the cell's size, mostly for the ions' polarisation beyond it. The motion and its forces are only those within the cell. An atom moves by 1.5 Å or more, so that distance is too long if a like site lies nearer. By the forces that set off that motion, the phonons' mean energy is 30 meV, and so the Huang–Rhys factor is 43. That makes the band 0.46 eV wide at half its height in the cold, and 0.64 eV at 300 K. The two states' parabolas cross 0.53 eV up, which is the classical barrier to capture without light. Any error in HSE06's gap passes into these energies. This capture is at the level (−1/−2), 2.95 eV above the valence-band top and 1.45 eV below the conduction-band bottom. That isn't among the levels above, since the state at a charge of −1 misses being stable by 0.33 eV where it comes nearest. In that state, with one unpaired electron and 56% of the atoms' spin on one Te, it has 4 Te at 2.51 to 3.00 Å and 3 O at 2.90 to 2.98 Å, where O had 2 Te at 1.89 to 2.13 Å and 3 O at 2.68 to 3.08 Å, and lies 0.7 Å off the site.", "At a charge of +4 at least one starting structure didn't settle, or rearranged the whole cell, and is left out.", "At a charge of −2, but for the move of the conduction-band bottom to HSE06's, electrons are bound hardly more deeply than in the perfect crystal, if at all, and may lie on the host. So that charge isn't counted. Whether a charge more negative than 0 is stable isn't known, since that turns on an energy that this method can't give.", "These numbers aren't settled, and are only for information. With the Fermi level at the valence-band top, the formation energy came out at 5.76 eV at a charge of −1 and 8.71 eV at −2. Counted from the valence-band top, the runs put the level (0/−2) at 3.28 eV.", "With the Fermi level at the valence-band top, the formation energy is −1.25 eV at a charge of +3. By these runs that charge is never stable.", "O₂ is taken as no richer than at 1000 K and 1 bar, and all else is at 0 K. With the Fermi level less than 0.98 eV above the valence-band top its energy is below zero, so it would form until it had pushed the Fermi level back.", "No charge more positive than +4 was calculated, though it may reach one, so a level may be missing, and the formation energy too high. An electron that might trap itself beside it wasn't sought. Only the nearest neighbours are listed, so longer bonds may be left out. HSE06 often makes so wide a gap too narrow, by a few tenths of an eV or, in the widest, by over 2 eV, so levels may lie further from one edge or both than is given, and one just inside the true gap may be missed. The edges' error also passes into the formation energies of charged states, and of those with a shallow or localised carrier.", "The remaining notes are on the crystal's structure and ground state.", "The crystal lies 15 meV per atom above another structure of this formula, a measured one (COD 1520934) in space group P2_12_12_1.", "Another structure of this formula, a measured one (COD 1530871) in space group P4_32_12, lies 14 meV per atom below the crystal."], "on_the_method": {"known_error": "This sort of defect wasn't checked systematically, but donors' levels deeper than 0.1 eV were 0.4 eV from measured ones on average, and anion vacancies' 0.6 eV; formation energies were 0.5 eV off for Schottky and Frenkel pairs, nearly all in halides, and a like calculation of neutral oxygen vacancies was 0.8 eV off."}}, "run_times": {"this_property": ["Our DFT code, r²SCAN single point (6 atoms, 5×5×5 k-mesh): 5 s on 4 vCPUs (AMD EPYC).", "Our DFT code, HSE06 single point with band energies (6 atoms, 75 k-points, bands at 3 k-points): 23 s on 16 vCPUs (AMD EPYC).", "Our DFT code, r²SCAN single point with band energies (6 atoms, 7×7×7 k-mesh, bands at 4 k-points): 8 s on 4 vCPUs (AMD EPYC).", "Our DFT code, r²SCAN DFPT Γ-point phonons, permittivity and Born charges with their ground state (6 atoms, 5×5×5 k-mesh, further k-points of its own for the field's response): 11 s on 16 vCPUs (AMD EPYC).", "pydefect, finite-size charge corrections, 35 runs: 2 to 3 s each on 4 vCPUs, summing to 79 s.", "Its runs, timed or not, include those on the perfect crystal, and any on an element, but not those behind its hull of competing phases."]}}